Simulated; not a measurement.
{"formula": "Mg8In3", "space_group": "P-1", "property": "electric field gradients and quadrupole couplings", "method": {"name": "r²SCAN", "program": "dft", "known_error": "In our tests on 74 crystals, 83 quadrupole couplings of various elements lay typically 10% from the measured ones, and within 25% four times in five, though small ones can be far off."}, "notes": ["The gradients are for atoms at rest. Vzz is the tensor's principal value of largest size. A coupling is the size of eQVzz/h, for the isotope's tabulated quadrupole moment Q (Stone, IAEA, INDC(NDS)-0833, 2021). A site's number counts its element's sites in the structure's order.", "Spin–orbit coupling is left out, which can move the gradients at and beside In. In our tests it moved some heavy elements' by next to nothing, and Bi's in Bi₂Se₃ by over half."], "caution": "Some of these results are doubtful; see the notes after them.", "values": {"sites": {"Mg1": {"Vzz_1e21_V_per_m2": 0.43, "asymmetry": 0.81, "isotope": "25Mg", "quadrupole_coupling_size_MHz": 2.09, "highest_NQR_line_MHz": 0.57}, "Mg2": {"Vzz_1e21_V_per_m2": 0.83, "asymmetry": 0.17, "isotope": "25Mg", "quadrupole_coupling_size_MHz": 3.98, "highest_NQR_line_MHz": 1.19}, "Mg3": {"Vzz_1e21_V_per_m2": 1.25, "asymmetry": 0.36, "isotope": "25Mg", "quadrupole_coupling_size_MHz": 5.99, "highest_NQR_line_MHz": 1.76}, "Mg4": {"Vzz_1e21_V_per_m2": 0.39, "asymmetry": 0.72, "isotope": "25Mg", "quadrupole_coupling_size_MHz": 1.9, "highest_NQR_line_MHz": 0.525}, "Mg5": {"Vzz_1e21_V_per_m2": 0.42, "asymmetry": 0.36, "isotope": "25Mg", "quadrupole_coupling_size_MHz": 2.03, "highest_NQR_line_MHz": 0.594}, "Mg6": {"Vzz_1e21_V_per_m2": 0.86, "asymmetry": 0.27, "isotope": "25Mg", "quadrupole_coupling_size_MHz": 4.15, "highest_NQR_line_MHz": 1.23}, "Mg7": {"Vzz_1e21_V_per_m2": 0.5, "asymmetry": 0.84, "isotope": "25Mg", "quadrupole_coupling_size_MHz": 2.42, "highest_NQR_line_MHz": 0.656}, "Mg8": {"Vzz_1e21_V_per_m2": -0.7, "asymmetry": 0.18, "isotope": "25Mg", "quadrupole_coupling_size_MHz": 3.39, "highest_NQR_line_MHz": 1.01}, "In1": {"Vzz_1e21_V_per_m2": -1.89, "asymmetry": 0.88, "Vzz_axis": "at 30° to its shortest bond (to Mg)", "isotope": "115In", "quadrupole_coupling_size_MHz": 35.3, "highest_NQR_line_MHz": 5.49}, "In2": {"Vzz_1e21_V_per_m2": 2.23, "asymmetry": 0.45, "Vzz_axis": "towards a neighbouring Mg", "isotope": "115In", "quadrupole_coupling_size_MHz": 41.6, "highest_NQR_line_MHz": 6.82}, "In3": {"Vzz_1e21_V_per_m2": 4.34, "asymmetry": 0.55, "Vzz_axis": "at 89° to its shortest bond (to Mg)", "isotope": "115In", "quadrupole_coupling_size_MHz": 81.1, "highest_NQR_line_MHz": 13.2}, "In4": {"Vzz_1e21_V_per_m2": 2.76, "asymmetry": 0.45, "Vzz_axis": "at 86° to its shortest bond (to Mg)", "isotope": "115In", "quadrupole_coupling_size_MHz": 51.5, "highest_NQR_line_MHz": 8.45}}}, "structure": {"cell": {"a": 8.352, "b": 8.472, "c": 8.589, "alpha": 69.65, "beta": 77.09, "gamma": 61.59}, "sites": [["Mg", "2i", 0.0073, 0.1015, 0.6378], ["Mg", "2i", 0.0382, 0.6211, 0.1123], ["Mg", "2i", 0.1031, 0.6668, 0.711], ["Mg", "2i", 0.3116, 0.9838, 0.1194], ["Mg", "2i", 0.3153, 0.2185, 0.3369], ["Mg", "2i", 0.3232, 0.1626, 0.7144], ["Mg", "2i", 0.3514, 0.7195, 0.891], ["Mg", "2i", 0.3849, 0.5576, 0.3354], ["In", "1a", 0, 0, 0], ["In", "1g", 0, 0.5, 0.5], ["In", "2i", 0.3463, 0.8366, 0.5033], ["In", "2i", 0.337, 0.3417, 0.9582]], "relaxed_in": "r²SCAN", "starting_structure": "a guess, made by putting other elements into another crystal's structure, and relaxing or resizing it with learned potentials"}, "ground_state": {"method": "r²SCAN", "program": "dft", "energy_above_hull_meV_per_atom": 15, "magnetic_order": "none"}, "notes_on_the_results": {"notes": ["At In1, a coarser mesh of k-points changes the gradient by 20%.", "At In2, a coarser mesh of k-points changes the gradient by 16%.", "At In4, a coarser mesh of k-points changes the gradient by 8%.", "By Löwdin's projections, In2's p orbital along the axis of Vzz holds 1.29 electrons, and the two across it 1.31 each on average; In3's p orbital along the axis of Vzz holds 1.29 electrons, and the two across it 1.32 each on average; In4's p orbital along the axis of Vzz holds 1.29 electrons, and the two across it 1.34 each on average. These counts move charge from anions to cations, so they compare only between sites with like neighbours, and to about 0.03 electron. In our tests an imbalance of under 0.2 electron followed the gradient poorly.", "At Mg1, Mg2, Mg3, Mg4, Mg5, Mg6, Mg7 and Mg8, a coarser mesh of k-points may change the gradient by up to a quarter, or by 0.04 × 10²¹ V/m² where it is small.", "Where the asymmetry is near 1, Vzz's sign and axis say little."]}, "run_times": {"this_property": ["r²SCAN single point with electric field gradients, 2 runs (22 atoms): 45 s (210 k-points) and 2.2 min (448 k-points) on 16 vCPUs (Intel Xeon).", "r²SCAN single point (22 atoms, 210 k-points): 85 s on 16 vCPUs (Intel Xeon).", "Together these used 71 vCPU-minutes."]}}